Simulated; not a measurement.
{"material": "Ru7B3", "space_group": "P6_3mc (186)", "method": "Plane-wave PAW DFT in our DFT code, on a perfect, fully ordered crystal, which may really be disordered, or stable only at another pressure or temperature. The main method, r²SCAN, relaxed it at 0 K within its space group, and searched its primitive cell for a lower electronic or magnetic state. Its Fermi surface is in r²SCAN, PBEsol, LAK (the meta-GGA of Lebeda, Aschebrock and Kümmel), HSE06 and r²SCAN with spin–orbit coupling, all from that structure and any moments, with no further search. Spin–orbit coupling is left out unless it's named. The interpolated bands were cut into sheets at a row of energies, for a thermal mean at 295 K, and Chambers's formula was summed over the electrons' semiclassical orbits on them, without magnetic breakdown. Except in any section on phonons, the scattering isn't calculated. Every state is assumed to have either the same mean free path λ or the same relaxation time, whose size then cancels from the weak-field Hall coefficient. In r²SCAN, PBEsol, LAK, HSE06 and r²SCAN with spin–orbit coupling the sheets are the program's coarser ones, since the run with the usual ones failed. The Hall tensors for assumed scattering in r²SCAN, PBEsol, LAK, HSE06 and r²SCAN with spin–orbit coupling, at 295 K, and any bands' parts of them, come instead from further runs, in which our own code summed the weak-field limit of Chambers's formula over the sheets' triangles, with no orbits. Those sheets were cut at the usual accuracy, though in LAK, HSE06 and r²SCAN with spin–orbit coupling without the program's optional refinement.", "definitions": "The Hall tensor R is that of E = (R B) × J, and is negative for electrons. Its mean is a third of its trace. The Hall density is 1/|eR|, from that mean, and counts the carriers only for a single round pocket. ρλ is the resistivity times an equal path, and its mean is that of the mean conductivity. The Hall mobility is the size of the mean R over the mean resistivity, so in an anisotropic metal it mixes directions. It's left out where the anisotropy is extreme, or puts it above the mobility for every choice of axes. The ballistic conductance is per area of the named plane. x lies along a, y in the plane of a and b, and z at right angles to both.", "tests": "Our tests, as shares of a Hall tensor's largest component (or of 0.5e-10 m³/C, if that is more), for assumed scattering: in the main method, finer meshes and sheets moved about 4,000 metals' tensors at 0 K by a median 0.3%, about one in 100 by over 10%, and the worst by 56%. Our own sum over the triangles stands in for the orbits where the usual sheets failed, where ρλ differs over tenfold between directions, or where the tensors at 0 and 295 K lie very far apart. In PBEsol, VASP with BoltzTraP2 repeated 131 cells of up to 8 atoms within a median 2.5% for equal paths and 5% for equal times, though a tenth were over about 20% off, and the worst 73%. The finer settings moved the mean transverse magnetoresistance at 100 T nm by a median 0.3% of itself and up to 20%, where it's over 0.001%. HSE06's k-mesh is twice as coarse as the others', and neither it nor the phonons' meshes were tested.", "lab_check": "Our Hall coefficients missed their lab check, which was fixed beforehand for equal paths. In 15 nonmagnetic compounds at room temperature, two of them silicides and none an aluminide, the main method's differed from the measured ones by a median 59%, with one sign wrong, and 5 of 14 elements' signs were wrong too. For equal times the compounds' differed by 57%, with no sign wrong. With the phonons' own scattering they differed by 39%, with no sign wrong, in the 14 that gave a value. Most of the measurements are of films or were read off figures, and three doubtful ones were left out. Other studies of three of our worst misses, which we looked for only afterwards, differ from those used by up to tenfold and lie nearer to ours, so these figures may overstate our errors up to twofold.", "series": ["The B–Ru system: Hall coefficients", "Crystals in P6_3mc with 6 B and 2+6+6 X in the primitive cell: Hall coefficients"], "doubts": ["Some of these results are doubtful; see the notes after them."], "with_the_phonons'_scattering": "Its phonons weren't calculated, so its stability is unchecked too.", "Hall_coefficient_at_295_K_for_assumed_scattering_1e-10_m3_C": {"r²SCAN": {"equal_mean_free_paths": {"field along a": 1.32, "field along c": 4.7, "mean": 2.45}, "equal_relaxation_times": {"field along a": 4.41, "field along c": 8.38, "mean": 5.73}}, "PBEsol": {"equal_mean_free_paths": {"field along a": 1.63, "field along c": 3.28, "mean": 2.18}, "equal_relaxation_times": {"field along a": 4.67, "field along c": 7.21, "mean": 5.52}}, "LAK": {"equal_mean_free_paths": {"field along a": 0.657, "field along c": 5.5, "mean": 2.27}, "equal_relaxation_times": {"field along a": 4.0, "field along c": 9.86, "mean": 5.95}}, "HSE06": {"equal_mean_free_paths": {"field along a": -0.206, "field along c": 5.73, "mean": 1.77}, "equal_relaxation_times": {"field along a": 2.39, "field along c": 7.54, "mean": 4.11}}, "r²SCAN with spin–orbit coupling": {"equal_mean_free_paths": {"field along a": 1.46, "field along c": 4.09, "mean": 2.33}, "equal_relaxation_times": {"field along a": 4.78, "field along c": 8.55, "mean": 6.04}}}, "its_mean_for_equal_paths": {"sign": "All 5 methods with a value have it positive, though they share that assumption.", "range_across_methods_1e-10_m3_C": 0.68, "as_percent_of_their_mean_size": 31.0}, "from_that_mean": {"r²SCAN": {"sign": "as of holes", "Hall_density_1e22_per_cm3": 2.55, "Hall_density_per_atom": 0.289, "Hall_mobility_for_each_nm_of_path_cm2_V_s": 1.64}, "PBEsol": {"sign": "as of holes", "Hall_density_1e22_per_cm3": 2.87, "Hall_density_per_atom": 0.325, "Hall_mobility_for_each_nm_of_path_cm2_V_s": 1.49}, "LAK": {"sign": "as of holes", "Hall_density_1e22_per_cm3": 2.75, "Hall_density_per_atom": 0.312, "Hall_mobility_for_each_nm_of_path_cm2_V_s": 1.5}, "HSE06": {"sign": "as of holes", "Hall_density_1e22_per_cm3": 3.52, "Hall_density_per_atom": 0.399, "Hall_mobility_for_each_nm_of_path_cm2_V_s": 1.11}, "r²SCAN with spin–orbit coupling": {"sign": "as of holes", "Hall_density_1e22_per_cm3": 2.67, "Hall_density_per_atom": 0.303, "Hall_mobility_for_each_nm_of_path_cm2_V_s": 1.51}}, "by_band_in_r²SCAN_for_equal_paths": {"about": "The bands near the Fermi level, upwards in energy, but for those with next to no part. Two that a screw axis sticks together on a face of the zone count as one.", "bands": [{"percent_of_the_conductivity": 15.8, "part_of_the_mean_Hall_coefficient_1e-10_m3_C": 1.6}, {"percent_of_the_conductivity": 80.3, "part_of_the_mean_Hall_coefficient_1e-10_m3_C": 2.13}, {"percent_of_the_conductivity": 4.0, "part_of_the_mean_Hall_coefficient_1e-10_m3_C": -1.28}]}, "magnetoresistance": {"about": "The rise of the resistivity in a field, in % and to no finer than 0.001, for equal paths. It depends only on the field times the path. A mean is over fields and currents along x, y and z. These values have no lab check.", "transverse_mean": {"r²SCAN": {"100 T nm": 4.0, "1000 T nm": 76.0}, "PBEsol": {"100 T nm": 4.0, "1000 T nm": 77.0}, "LAK": {"100 T nm": 3.8, "1000 T nm": 75.0}, "HSE06": {"100 T nm": 3.4, "1000 T nm": 67.0}, "r²SCAN with spin–orbit coupling": {"100 T nm": 4.1, "1000 T nm": 76.0}}, "longitudinal_mean": {"r²SCAN": {"100 T nm": 1.7, "1000 T nm": 23.0}, "PBEsol": {"100 T nm": 1.7, "1000 T nm": 23.0}, "LAK": {"100 T nm": 1.6, "1000 T nm": 23.0}, "HSE06": {"100 T nm": 1.5, "1000 T nm": 22.0}, "r²SCAN with spin–orbit coupling": {"100 T nm": 1.6, "1000 T nm": 22.0}}, "in_r²SCAN_at_100_T_nm": {"field along x": {"current along x": 2.0, "current along y": 4.4, "current along z": 2.8}, "field along y": {"current along x": 4.4, "current along y": 2.0, "current along z": 2.8}, "field along z": {"current along x": 4.7, "current along y": 4.7, "current along z": 0.92}}}, "Fermi_surface": {"r²SCAN": {"rho_lambda_1e-16_ohm_m2": {"along a": 17.0, "along c": 12.0, "mean": 14.9}, "mean_speed_1e5_m_s": 2.15, "ballistic_conductance_1e15_S_m2": {"(0001)": 0.557, "(10-10)": 0.454, "(11-20)": 0.456, "(10-11)": 0.545}}, "PBEsol": {"rho_lambda_1e-16_ohm_m2": {"along a": 16.6, "along c": 11.8, "mean": 14.6}, "mean_speed_1e5_m_s": 2.05, "ballistic_conductance_1e15_S_m2": {"(0001)": 0.569, "(10-10)": 0.463, "(11-20)": 0.465, "(10-11)": 0.556}}, "LAK": {"rho_lambda_1e-16_ohm_m2": {"along a": 17.6, "along c": 11.9, "mean": 15.2}, "mean_speed_1e5_m_s": 2.17, "ballistic_conductance_1e15_S_m2": {"(0001)": 0.557, "(10-10)": 0.442, "(11-20)": 0.444, "(10-11)": 0.541}}, "HSE06": {"rho_lambda_1e-16_ohm_m2": {"along a": 20.3, "along c": 11.2, "mean": 15.9}, "mean_speed_1e5_m_s": 2.71, "ballistic_conductance_1e15_S_m2": {"(0001)": 0.564, "(10-10)": 0.393, "(11-20)": 0.397, "(10-11)": 0.537}}, "r²SCAN with spin–orbit coupling": {"rho_lambda_1e-16_ohm_m2": {"along a": 17.5, "along c": 12.5, "mean": 15.4}, "mean_speed_1e5_m_s": 2.05, "ballistic_conductance_1e15_S_m2": {"(0001)": 0.535, "(10-10)": 0.44, "(11-20)": 0.441, "(10-11)": 0.526}}}, "at_0_K": {"Hall_coefficient_1e-10_m3_C": {"r²SCAN": {"equal_mean_free_paths": {"field along a": 0.347, "field along c": 6.56, "mean": 2.42}, "equal_relaxation_times": {"field along a": 3.8, "field along c": 7.68, "mean": 5.09}}}, "largest_change_of_a_component_with_finer_meshes_and_sheets_in_r²SCAN": {"equal_mean_free_paths": {"1e-10_m3_C": 0.017, "percent_of_the_largest_component": 0.3}, "equal_relaxation_times": {"1e-10_m3_C": 0.023, "percent_of_the_largest_component": 0.3}}}, "copper_calculated_likewise": {"Hall_coefficient_at_295_K_1e-10_m3_C": {"with_the_phonons'_scattering": {"r²SCAN": -0.399, "PBEsol": -0.389, "RPBE": -0.477}, "equal_mean_free_paths": {"r²SCAN": -0.357, "PBEsol": -0.358, "LAK": -0.35, "HSE06": -0.375}, "equal_relaxation_times": {"r²SCAN": -0.452, "PBEsol": -0.453, "LAK": -0.444, "HSE06": -0.472}}, "transverse_magnetoresistance_at_100_T_nm_percent": {"r²SCAN": 0.027, "PBEsol": 0.027, "LAK": 0.027, "HSE06": 0.028}}, "structure_in_r²SCAN": {"conventional_cell": {"lengths_A": [7.4605, 7.4605, 4.7041], "angles_deg": [90.0, 90.0, 120.0]}, "primitive_vectors_A": [[7.4605, 0.0, 0.0], [-3.7302, 6.4609, 0.0], [0.0, 0.0, 4.7041]], "fractional_sites": [["Ru", 0.3333, 0.6667, 0.0002], ["Ru", 0.6667, 0.3333, 0.5002], ["Ru", 0.1217, 0.8783, 0.1712], ["Ru", 0.1217, 0.2433, 0.1712], ["Ru", 0.7567, 0.8783, 0.1712], ["Ru", 0.8783, 0.1217, 0.6712], ["Ru", 0.8783, 0.7567, 0.6712], ["Ru", 0.2433, 0.1217, 0.6712], ["Ru", 0.4572, 0.5428, 0.4979], ["Ru", 0.4572, 0.9143, 0.4979], ["Ru", 0.0857, 0.5428, 0.4979], ["Ru", 0.5428, 0.4572, 0.9979], ["Ru", 0.5428, 0.0857, 0.9979], ["Ru", 0.9143, 0.4572, 0.9979], ["B", 0.1897, 0.8103, 0.7603], ["B", 0.1897, 0.3793, 0.7603], ["B", 0.6207, 0.8103, 0.7603], ["B", 0.8103, 0.1897, 0.2603], ["B", 0.8103, 0.6207, 0.2603], ["B", 0.3793, 0.1897, 0.2603]]}, "notes_on_the_results": {"doubts": ["In HSE06 the program warned of a possible lower state, with a gap or unpaired spins, though true metals can get that warning too. None was searched for."]}, "run_times": ["r²SCAN relaxation of the crystal, with a search for lower electronic states, in our DFT code (20 atoms): 318 s on 32 vCPUs (AMD EPYC).", "r²SCAN Fermi sheets at 295 K, with their orbits in a magnetic field, in our DFT code, in which at least one calculation stopped for want of memory: 161 s on 16 vCPUs (Intel Xeon).", "r²SCAN Fermi sheets at 295 K, with their orbits in a magnetic field, in our DFT code (20 atoms): 52 s on 16 vCPUs (AMD EPYC).", "r²SCAN Fermi sheets at 0 K, with their orbits in a magnetic field, in our DFT code, 2 runs (20 atoms): 54 to 212 s each on 16 vCPUs (AMD EPYC, Intel Xeon).", "PBEsol Fermi sheets at 295 K, with their orbits in a magnetic field, in our DFT code, in which at least one calculation stopped for want of memory: 145 s on 16 vCPUs (Intel Xeon).", "PBEsol Fermi sheets at 295 K, with their orbits in a magnetic field, in our DFT code (20 atoms): 77 s on 16 vCPUs (Intel Xeon).", "LAK Fermi sheets at 295 K, with their orbits in a magnetic field, in our DFT code, in which at least one calculation stopped for want of memory: 236 s on 16 vCPUs (Intel Xeon).", "LAK Fermi sheets at 295 K, with their orbits in a magnetic field, in our DFT code (20 atoms): 108 s on 16 vCPUs (AMD EPYC 9755).", "HSE06 Fermi sheets at 295 K, with their orbits in a magnetic field, in our DFT code, in which at least one calculation stopped for want of memory: 611 s on 16 vCPUs (AMD EPYC 9755).", "HSE06 Fermi sheets at 295 K, with their orbits in a magnetic field, in our DFT code (20 atoms): 205 s on 16 vCPUs (AMD EPYC 9755).", "r²SCAN with spin–orbit coupling Fermi sheets at 295 K, with their orbits in a magnetic field, in our DFT code, in which at least one calculation stopped for want of memory: 2,069 s on 16 vCPUs (Intel Xeon).", "r²SCAN with spin–orbit coupling Fermi sheets at 295 K, with their orbits in a magnetic field, in our DFT code (20 atoms): 422 s on 16 vCPUs (AMD EPYC 9755).", "r²SCAN Fermi sheets at 295 K, for the sum over their triangles, in our DFT code (20 atoms): 656 s on 16 vCPUs (Intel Xeon).", "PBEsol Fermi sheets at 295 K, for the sum over their triangles, in our DFT code, 2 runs (20 atoms): 100 to 479 s each on 16 vCPUs (Intel Xeon).", "LAK Fermi sheets at 295 K, for the sum over their triangles, in our DFT code (20 atoms): 101 s on 16 vCPUs (AMD EPYC).", "HSE06 Fermi sheets at 295 K, for the sum over their triangles, in our DFT code (20 atoms): 265 s on 16 vCPUs (AMD EPYC).", "r²SCAN with spin–orbit coupling Fermi sheets at 295 K, for the sum over their triangles, in our DFT code, in which at least one calculation stopped for want of memory: 912 s on 16 vCPUs (Intel Xeon).", "r²SCAN with spin–orbit coupling Fermi sheets at 295 K, for the sum over their triangles, in our DFT code (20 atoms): 290 s on 32 vCPUs (AMD EPYC)."]}